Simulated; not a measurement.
{"material": "amorphous Si₅₃Al₄₇ oxynitride with 24% N", "family": "silicate glasses and oxynitrides", "design": {"base": "Si", "second": "Al", "second_percent": 47, "third": null, "third_percent": 0, "fourth": null, "fourth_percent": 0, "nitrogen": 24}, "nominal_atomic_percent": {"Al": 18.25, "N": 14.68, "O": 46.5, "Si": 20.58}, "method": "One cell of this glass, which learned potentials quenched from the melt and DFT then relaxed. One cell's values scatter about the glass's. Springs kept the hot anions from pairing. So fast a quench leaves more disorder than a real glass has, and the composition may really crystallise or unmix. VASP then calculated the cells in r²SCAN+rVV10 at one k-point, without spin. A cell counts as relaxed if no force is over 0.15 eV/Å. A learned potential proposes how the ions follow a strain or a field, and directions in which it slides are pinned. That can leave one cell's modulus a fifth too high. The moduli are Voigt's averages, an upper bound. Neighbours are counted within 1.32 times the cation's usual distance to its three nearest anions, and their means are over the cations. The mean bond length averages each kind of bond's median. The formation energy is from the elements' crystals and molecules, whose runs had their own cutoff and k-meshes, with no correction. The electrons' responses are plain r²SCAN's. The spectrum is of independent electrons on a finer mesh, with the empty bands raised by HSE06's shift. Tauc's line is fitted where α is 30,000 to 200,000 per cm, and no gap is given where it ends well below the cells' lowest transitions. The index is at 633 nm, from ε∞ in a finite field, with that spectrum's dispersion.", "check_against_measurements": {"summary": "Against measurements on dense films and bulk glasses of oxides and oxynitrides, this method's mean error, and its root-mean-square error in a change, were: density 1% low and 5% (45 cases); Young's modulus 18% low and 21% (29 cases); index 1% high and 3% (34 cases); dielectric constant κ 3% low and 37% (76 cases); Tauc gap 13% low and 23% (31 cases, and 1 with no value). Over amorphous materials of all sorts, they were 1% high and 2% for 50 bond lengths, and 1% high and 13% for 53 coordination numbers. No formation energy or thermal conductivity was compared.", "properties": {"density": {"bar": "met", "least_change_taken_as_resolved": "12%"}, "Young's modulus": {"bar": "missed, with an error in a change of 21% (23% among films), against a bar of 11% and 64% for predicting no change", "least_change_taken_as_resolved": "26%"}, "refractive index": {"bar": "missed, with an error in a change of 4.1% among films, against a bar of 3.5% and 19% for predicting no change", "least_change_taken_as_resolved": "7%"}, "dielectric constant κ": {"bar": "missed, with an error in a change of 37% (45% among films), against a bar of 15% and 90% for predicting no change", "least_change_taken_as_resolved": "45%"}, "Tauc gap": {"bar": "missed, with an error in a change of 23%, against a bar of 9% and 39% for predicting no change", "least_change_taken_as_resolved": "26%"}, "mean bond length": {"bar": "missed, with an error in a change of 2.7% among films, against a bar of 2% and 22% for predicting no change", "least_change_taken_as_resolved": "4%"}, "mean coordination number": {"bar": "missed, with an error in a change of 13% (15% among films), against a bar of 10% and 69% for predicting no change", "least_change_taken_as_resolved": "17%"}}}, "atoms_in_the_cell": {"Al": 19, "N": 15, "O": 48, "Si": 21}, "density_g_per_cm3": 2.774, "youngs_modulus_gpa": 128.683, "mean_coordination": 4.175, "mean_bond_length_angstrom": 1.739, "formation_energy_ev_per_atom": -2.562, "static_dielectric_constant": 6.428, "refractive_index": 1.679, "tauc_gap_ev": 5.414, "bulk_modulus_gpa": 90.711, "shear_modulus_gpa": 50.92, "electronic_dielectric_constant": 2.772, "hse06_gap_between_levels_at_gamma_ev": 4.555, "failures": [], "structure_from_the_learned_potential": {"cubic_cell_side_angstrom": 10.765, "positions_angstrom": {"Al": [[5.293, 6.048, 7.848], [10.733, 4.776, 6.135], [4.67, 1.769, 4.554], [5.504, 7.337, 2.453], [7.588, 9.659, 9.043], [10.042, 10.638, 0.273], [3.007, 10.629, 2.213], [3.061, 3.799, 5.288], [1.037, 6.848, 9.615], [2.034, 1.421, 10.404], [8.384, 6.156, 6.261], [2.919, 5.692, 2.71], [0.874, 8.804, 6.758], [6.112, 3.843, 6.623], [6.963, 4.048, 9.57], [1.638, 9.863, 9.057], [3.79, 0.432, 7.539], [3.135, 8.35, 0.856], [0.1, 7.399, 4.628]], "N": [[6.007, 9.868, 10.005], [2.826, 1.394, 1.334], [7.617, 7.696, 5.489], [5.437, 4.248, 8.392], [0.885, 3.009, 10.71], [3.007, 5.486, 4.495], [2.979, 3.639, 7.262], [5.096, 3.505, 5.14], [8.245, 9.902, 7.291], [0.834, 2.694, 2.717], [5.401, 7.389, 9.084], [6.447, 5.695, 6.359], [1.629, 7.587, 5.595], [7.527, 5.745, 9.65], [2.726, 4.332, 1.539]], "O": [[2.228, 5.367, 9.558], [10.089, 8.804, 5.559], [10.218, 6.386, 10.008], [9.856, 1.322, 1.138], [3.451, 6.219, 7.252], [8.209, 3.037, 8.966], [9.226, 4.236, 6.816], [9.495, 2.537, 4.265], [6.312, 7.224, 0.969], [4.557, 9.653, 7.72], [2.594, 0.601, 8.849], [7.933, 10.125, 4.486], [7.574, 4.251, 3.875], [8.04, 8.078, 9.77], [0.894, 5.464, 7.438], [0.173, 10.131, 7.875], [5.621, 0.506, 3.904], [3.312, 8.948, 9.95], [3.771, 7.095, 2.016], [2.934, 10.474, 3.905], [9.666, 1.603, 7.38], [1.336, 8.15, 8.477], [9.155, 6.856, 7.662], [6.491, 3.61, 0.361], [8.987, 10.713, 9.555], [0.377, 7.389, 2.903], [4.38, 9.687, 1.44], [3.564, 1.171, 5.866], [5.55, 1.262, 0.921], [4.579, 7.532, 5.525], [5.789, 6.018, 3.723], [3.166, 2.596, 3.813], [9.423, 3.779, 1.86], [1.916, 9.29, 1.816], [0.904, 1.043, 4.964], [0.995, 3.601, 5.281], [7.298, 2.604, 6.541], [4.846, 1.72, 8.078], [0.92, 10.712, 10.427], [3.313, 3.067, 9.874], [5.355, 3.503, 2.58], [7.499, 2.124, 2.44], [5.931, 8.548, 3.626], [1.524, 7.406, 0.485], [10.094, 9.071, 1.058], [9.908, 6.003, 5.169], [6.947, 10.104, 1.907], [2.185, 10.05, 6.503]], "Si": [[8.418, 9.158, 5.738], [5.773, 10.43, 0.818], [2.226, 4.043, 10.693], [2.37, 5.075, 7.841], [8.6, 2.842, 7.436], [3.092, 6.817, 5.592], [6.671, 7.087, 10.19], [0.598, 8.296, 1.607], [6.627, 10.057, 3.523], [6.11, 7.022, 5.199], [9.505, 0.093, 7.931], [10.595, 2.735, 1.303], [8.541, 3.173, 3.099], [0.353, 2.421, 4.293], [6.243, 2.586, 1.51], [2.297, 0.258, 5.239], [4.782, 8.984, 9.146], [2.472, 2.722, 2.294], [8.876, 6.646, 9.206], [5.939, 4.313, 3.868], [4.16, 3.108, 8.423]]}}, "structure_relaxed_by_dft": {"cubic_cell_side_angstrom": 10.759, "positions_angstrom": {"Al": [[5.287, 6.052, 7.828], [10.727, 4.779, 6.131], [4.666, 1.77, 4.549], [5.499, 7.344, 2.452], [7.584, 9.665, 9.039], [10.033, 10.638, 0.275], [3.002, 10.613, 2.214], [3.051, 3.791, 5.292], [1.044, 6.84, 9.606], [2.035, 1.425, 10.396], [8.375, 6.157, 6.255], [2.942, 5.673, 2.713], [0.876, 8.801, 6.76], [6.12, 3.845, 6.616], [6.956, 4.045, 9.562], [1.641, 9.857, 9.06], [3.784, 0.427, 7.531], [3.131, 8.333, 0.86], [0.099, 7.399, 4.625]], "N": [[6.004, 9.858, 10.005], [2.828, 1.385, 1.329], [7.628, 7.699, 5.477], [5.441, 4.25, 8.38], [0.886, 3.011, 10.71], [3.009, 5.48, 4.5], [2.979, 3.63, 7.257], [5.093, 3.503, 5.141], [8.238, 9.905, 7.288], [0.835, 2.692, 2.71], [5.393, 7.377, 9.081], [6.443, 5.702, 6.348], [1.628, 7.594, 5.591], [7.532, 5.737, 9.664], [2.733, 4.326, 1.532]], "O": [[2.232, 5.364, 9.548], [10.09, 8.808, 5.565], [10.219, 6.383, 10.006], [9.833, 1.326, 1.142], [3.45, 6.215, 7.246], [8.21, 3.035, 8.968], [9.223, 4.233, 6.811], [9.488, 2.536, 4.257], [6.306, 7.232, 0.969], [4.564, 9.645, 7.714], [2.599, 0.599, 8.85], [7.943, 10.13, 4.482], [7.562, 4.254, 3.876], [8.033, 8.076, 9.749], [0.894, 5.455, 7.438], [0.173, 10.118, 7.88], [5.616, 0.504, 3.899], [3.309, 8.948, 9.954], [3.773, 7.082, 2.014], [2.924, 10.459, 3.907], [9.678, 1.604, 7.382], [1.343, 8.146, 8.479], [9.149, 6.847, 7.658], [6.447, 3.596, 0.342], [8.984, 10.714, 9.552], [0.355, 7.39, 2.902], [4.382, 9.664, 1.449], [3.562, 1.176, 5.862], [5.537, 1.25, 0.94], [4.576, 7.539, 5.522], [5.792, 6.026, 3.714], [3.164, 2.596, 3.812], [9.414, 3.792, 1.863], [1.911, 9.278, 1.816], [0.896, 1.04, 4.966], [0.994, 3.599, 5.281], [7.299, 2.596, 6.542], [4.846, 1.712, 8.071], [0.915, 10.714, 10.422], [3.308, 3.061, 9.862], [5.345, 3.51, 2.579], [7.49, 2.132, 2.431], [5.941, 8.54, 3.638], [1.524, 7.394, 0.484], [10.083, 9.067, 1.044], [9.904, 6.002, 5.166], [6.953, 10.092, 1.907], [2.188, 10.055, 6.518]], "Si": [[8.422, 9.159, 5.736], [5.768, 10.414, 0.823], [2.23, 4.043, 10.687], [2.372, 5.065, 7.833], [8.605, 2.838, 7.435], [3.088, 6.819, 5.581], [6.667, 7.081, 10.185], [0.59, 8.287, 1.603], [6.633, 10.054, 3.526], [6.113, 7.043, 5.182], [9.503, 0.093, 7.928], [10.582, 2.739, 1.3], [8.53, 3.181, 3.098], [0.353, 2.421, 4.287], [6.225, 2.587, 1.508], [2.293, 0.257, 5.241], [4.779, 8.974, 9.144], [2.476, 2.714, 2.287], [8.872, 6.636, 9.206], [5.926, 4.32, 3.872], [4.165, 3.104, 8.414]]}}, "run_times": ["melt and quench on the learned potential PET-MAD-S 1.6 (with VASP's single points, to correct its pressure), 6 runs (98 to 103 atoms): 4,310 to 7,438 s each on 4 vCPUs (AMD EPYC, Intel Xeon).", "r²SCAN+rVV10 relaxation in VASP, 6 runs (98 to 103 atoms): 182 to 308 s each on 16 vCPUs (AMD EPYC, Intel Xeon).", "r²SCAN response to a field in VASP, 4 runs (98 to 103 atoms): 466 to 1,473 s each on 16 vCPUs (AMD EPYC, Intel Xeon).", "r²SCAN+rVV10 force constants in VASP, 4 runs (98 to 103 atoms): 298 to 480 s each on 16 vCPUs (AMD EPYC).", "r²SCAN+rVV10 elastic constants in VASP, 6 runs (98 to 103 atoms): 501 to 585 s each on 16 vCPUs (AMD EPYC, Intel Xeon).", "HSE06 levels in VASP, 4 runs (98 to 103 atoms): 69 to 133 s each on 16 vCPUs (AMD EPYC, Intel Xeon).", "r²SCAN optical spectrum in VASP, 4 runs (98 to 103 atoms): 308 to 698 s each on 16 vCPUs (AMD EPYC, Intel Xeon)."]}